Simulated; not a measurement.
{"formula": "Fe2Pd6Ge", "space_group": "Fmmm", "property": "Bader charges", "method": {"name": "r²SCAN, with Bader's analysis of the density", "program": "our DFT code", "known_error": "In our tests on over 100 crystals, our DFT code's and VASP's mean charges of an element differed by 0.01 e in the median, and by about 0.3 e at most, in perchlorates, where our DFT code's match a calculation with all the electrons."}, "notes": ["Sites are numbered by element in the order of the structure's list, and are given only where an element's atoms differ by 0.05 e or more.", "A Bader charge is not an oxidation state: in a salt it's usually smaller, and in an alloy it also counts how the atoms share the space.", "Our own script averages the atoms' charges, and gives any maximum of the density on a bond between two like atoms of a non-metal or metalloid to those atoms.", "Electrons between the atoms, as in an electride, count as an atom's unless the density has a maximum there.", "The remaining notes are on the crystal's structure and ground state.", "r²SCAN puts the magnetic metals Cr, Fe and Co too low in energy beside many of their compounds, so one that has been made can seem unstable, most of all where that element is among its competing phases.", "r²SCAN can give a metal moments that are too large, or that the real one lacks, and can choose the wrong order."], "caution": "The crystal's structure or ground state is in some doubt; see the notes after the results.", "structure": {"cell": {"a": 4.238, "b": 9.666, "c": 12.71}, "sites": [["Fe", "8i", 0, 0, 0.3311], ["Pd", "8h", 0, 0.3499, 0], ["Pd", "16m", 0, 0.1526, 0.166], ["Ge", "4a", 0, 0, 0]], "relaxed_in": "r²SCAN", "starting_structure": "a calculated one from the Alexandria database"}, "values": {"mean_charges_e": {"Fe": 0.81, "Pd": -0.35, "Ge": 0.46}, "charges_of_unlike_sites_e": {"Pd1": -0.31, "Pd2": -0.36}, "mean_basin_volumes_Å3": {"Fe": 10.2, "Pd": 16.2, "Ge": 12.6}}, "ground_state": {"method": "r²SCAN", "program": "our DFT code", "energy_above_hull_meV_per_atom": 40, "magnetic_order": "ferromagnetic"}, "notes_on_the_results": {"notes": ["The remaining notes are on the crystal's structure and ground state.", "The crystal's relaxation moved far from the starting structure."]}, "run_times": {"this_property": ["Our DFT code, r²SCAN single point with Bader charges (9 atoms, 648 k-points, spin-polarised): 52 s on 16 vCPUs (Intel Xeon)."]}}